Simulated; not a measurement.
{"formula": "TiNi3", "space_group": "P6_3/mmc", "property": "relaxed structure and ground state", "method": {"name": "r²SCAN+rVV10", "program": "dft", "in_general": "The crystal is relaxed with density functional theory in a plane-wave PAW code, using r²SCAN+rVV10, with spin. That is r²SCAN, a meta-GGA functional, with the nonlocal rVV10 term for dispersion forces. DFT starts from a learned potential's guess (PET-MAD or PET-OMat) where that lies near the starting structure, and from the starting structure too where the guess goes far. A few collinear magnetic orders are tried wherever a moment survives, and the relaxation keeps the starting symmetry unless such an order lowers it. All this is at 0 K, for perfectly ordered crystals, without zero-point energy, spin–orbit coupling or a Hubbard U."}, "values": {"volume_Å3_per_atom": 11.28, "density_g_per_cm3": 8.24, "formation_energy_eV_per_atom": -0.47, "cohesive_energy_eV_per_atom": 5.38, "band_gap_eV": 0.0, "magnetic_order": "none"}, "structure": {"cell": {"a": 5.037, "c": 8.211}, "sites": [["Ti", "2a", 0, 0, 0], ["Ti", "2c", "1/3", "2/3", 0.25], ["Ni", "6g", 0.5, 0, 0], ["Ni", "6h", 0.8278, 0.6556, 0.25]], "relaxed_in": "r²SCAN+rVV10", "starting_structure": "a measured one from the Crystallography Open Database", "before_relaxation": {"space_group": "P6_3/mmc", "cell": {"a": 5.096, "c": 8.304}, "sites": [["Ti", "2a", 0, 0, 0], ["Ti", "2c", "1/3", "2/3", 0.25], ["Ni", "6g", 0.5, 0, 0], ["Ni", "6h", 0.8334, 0.6668, 0.25]]}}, "measured": ["Measured at an unlisted temperature: a = 5.096 Å and c = 8.304 Å (Zeitschrift für Kristallographie 101, 78, 1939; COD 1010452). Cells that old were often given in kX units, and so may be 0.2% too short. The relaxed volume is 3.4% smaller. In the measured cell, the relaxed fractional coordinates put every atom within 0.05 Å of its measured place."], "notes_on_the_results": {"notes": ["Relaxed TiNi₃: space group P6_3/mmc, 16 atoms in the primitive cell, 11.28 Å³ per atom, 8.24 g/cm³", "Neighbours: Ti1 has 12 Ni (6 at 2.52 and 6 at 2.54 Å) [cuboctahedron]. Ti2 has 12 Ni at 2.52 Å [anticuboctahedron]. Ni1 has 8 Ni (4 at 2.50 and 4 at 2.52 Å) and 4 Ti at 2.52 Å [cuboctahedron]. Ni2 has 8 Ni (2 at 2.43, 4 at 2.50 and 2 at 2.60 Å) and 4 Ti (2 at 2.52 and 2 at 2.54 Å) [anticuboctahedron]. The shortest Ti–Ti distance is 3.56 Å.", "Formation energy: −0.470 eV per atom, from ω-Ti (space group P6/mmm, lower in r²SCAN+rVV10 than its usual form) and ferromagnetic fcc Ni (space group Fm-3m).", "Cohesive energy: 5.38 eV per atom, from free atoms. The elements' own are Ti 4.92, Ni 4.91. The calculated values leave out spin–orbit coupling, which lowers the cohesive energy of this crystal by 0.07 eV per atom, to 5.31. That estimate has only the changes in the elements' own cohesive energies.", "Magnetism: no moments. No lower state came from starting with parallel spins.", "Band gap (r²SCAN+rVV10): none, as the valence and conduction bands overlap, by at least 0.58 eV. The density of states at the Fermi level, averaged over about 0.1 eV, is 0.17 per eV per atom."]}, "run_times": {"this_calculation": ["r²SCAN+rVV10 single point, 2 runs (16 atoms): 12 s (245 k-points, light settings) and 22 s (75 k-points, spin-polarised) on 4 vCPUs (Intel Xeon).", "r²SCAN+rVV10 single point, 3 runs (16 atoms): from 8 s (245 k-points, spin-polarised, light settings) to 9 s (600 k-points) on 16 vCPUs (Intel Xeon), summing to 25 s.", "r²SCAN+rVV10 relaxation (16 atoms, 320 k-points, 6 steps): 10 s on 16 vCPUs (AMD EPYC).", "r²SCAN+rVV10 single point with band energies, 3 runs (16 atoms, 320 k-points): from 9 s (bands at 30 k-points) to 19 s (bands at 328 k-points) on 16 vCPUs, summing to 43 s.", "r²SCAN+rVV10 single point with band energies (16 atoms, 320 k-points, bands at 6 k-points): 16 s on 4 vCPUs (Intel Xeon).", "Together these used 24 vCPU-minutes."]}}